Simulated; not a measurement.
{"formula": "Ba4As2O", "space_group": "I4/mmm", "property": "orbital make-up of the electronic states", "method": {"name": "r²SCAN+rVV10, with Löwdin's projections of the states", "program": "our DFT code", "known_error": "In our tests on 61 crystals, our DFT code and VASP agreed within 0.05 eV on a centre and 1 point on a share nine times in ten, but another choice of orbitals often changes a share by 10 to 60% of itself, and typically moves a centre by 0.1 eV, or by 0.3 for an early metal's d and 0.7 for a metal's p."}, "notes": ["Our DFT code projects the states on free atoms' orbitals, made orthogonal by Löwdin's method, and our own script averages over energy, so counts and shares are approximate.", "A shell's centre is the mean energy of the middle 80% of its filled states, over all its element's atoms, and its marks are the means around their 10% and 90% points. Its count includes its share of the bonds, so a formally empty shell has one too.", "What a shell has below the lowest energy that is counted, as in the 2s bands of N, O and F, is left out, so its count can be short.", "Energies are from the valence-band top, and states are counted down to −12 eV, or −17 for Ba 5p and As 4s. A shell may have gaps between its marks, so its centre is a mean and needn't be a level. Weight in a distant band can pull a mark far out, and the centre too.", "The shares of the highest filled and the lowest empty state are means over any states that are degenerate with them. Those within 0.3 eV can differ, since a flatter band nearby can outweigh that state.", "The rest of the states lies in shells that aren't named, such as most elements' outer s, or in no orbital, as between the atoms. Most metals' empty p shells aren't projected on, so their neighbours' counts and shares take in part of that weight.", "The empty d shell of Ba is projected on for the shares, and not for the counts.", "The d shell of Ba is wide enough to take in part of the neighbours' states, so its weight in the filled states can be too high.", "These states are calculated without spin–orbit coupling, which would split Ba 5p."], "caution": "The crystal's structure or ground state is in some doubt; see the notes after the results.", "structure": {"cell": {"a": 5.134, "c": 17.242}, "sites": [["Ba", "4c", 0, 0.5, 0], ["Ba", "4e", 0, 0, 0.175], ["As", "4e", 0, 0, 0.364], ["O", "2a", 0, 0, 0]], "relaxed_in": "r²SCAN+rVV10", "starting_structure": "a calculated one from the Materials Project"}, "values": {"filled_shells": {"Ba 5p": {"electrons_per_atom": 5.9, "centre_eV": -13.18, "lower_mark_eV": -13.7, "upper_mark_eV": -12.2}, "As 4s": {"electrons_per_atom": 1.8, "centre_eV": -8.83, "lower_mark_eV": -9.3, "upper_mark_eV": -8.7}, "As 4p": {"electrons_per_atom": 4.9, "centre_eV": -0.87, "lower_mark_eV": -1.5, "upper_mark_eV": -0.4}, "O 2p": {"electrons_per_atom": 5.3, "centre_eV": -2.79, "lower_mark_eV": -3.4, "upper_mark_eV": -1.8}}, "shares_within_0.3_eV_of_the_valence_band_top_percent": {"As 4p": 81, "Ba 5d": 12, "O 2p": 1, "the rest": 6}, "shares_within_0.3_eV_of_the_conduction_band_bottom_percent": {"Ba 5d": 90, "As 4p": 6, "the rest": 4}, "shares_of_the_highest_filled_state_percent": {"As 4p": 95, "the rest": 5}, "shares_of_the_lowest_empty_state_percent": {"Ba 5d": 96, "the rest": 4}}, "ground_state": {"method": "r²SCAN+rVV10", "program": "our DFT code", "energy_above_hull_meV_per_atom": 0, "magnetic_order": "none"}, "notes_on_the_results": {"notes": ["The highest energy at which Ba 5p holds most of the states is −12.06 eV, and the next band begins 2.85 eV above that.", "The remaining notes are on the crystal's structure and ground state.", "At its size, the gap in r²SCAN+rVV10 is typically 20 to 40% too narrow, by our tests, and can be under half the real one."]}, "run_times": {"this_property": ["Our DFT code, r²SCAN+rVV10 single point with density of states, 2 runs (7 atoms, 6×6×6 k-mesh, 11×11×11 k-mesh for the density of states): 8 to 34 s each on 16 vCPUs.", "Of these, the runs added for the analysis of the shells used 9.1 vCPU-minutes.", "Of these, the runs added for the analysis of the band edges used 2.1 vCPU-minutes."]}}